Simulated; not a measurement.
{"series": "CH3C(CH2)NH2* → CH3C(CH2)NH* + H*, on the clean faces of conductors", "what_changes": "the face", "about": "These values are gathered from the members' own records, and the series may have further members that aren't given here. A pair of members is compared in the methods that have both. The methods disagree on it if two put it in opposite orders, each by more than any stated margin, and it's otherwise too close to tell if one is within that margin. Signs are counted likewise. A percentage is null where the mean size is within the margin. Agreement between methods doesn't show that they're right.", "quantities": [{"quantity": "the reaction's energy, in eV", "methods_and_checks": ["Plane-wave PAW DFT. rev-vdW-DF2 made the structures and vibrations, from starts that learned potentials proposed, and r²SCAN+rVV10, optB88-vdW and RPBE are single points on those structures. optB88-vdW is close kin to rev-vdW-DF2, so their agreement shows little, and RPBE has no dispersion, so it binds large fragments too weakly. A star marks what is adsorbed. Each fragment is alone in its cell on a clean face, where a film that grows is crowded and rough. Energies are electronic, with no zero-point energy unless they say so. Against 9 binding energies of H, O and small molecules on Ru, Rh and Ir, derived from measurements, the mean absolute error was 0.33 eV (29% of the mean size) in rev-vdW-DF2, 0.49 (43%) in r²SCAN+rVV10, 0.33 (29%) in optB88-vdW and 0.29 (25%) in RPBE. In rev-vdW-DF2, all of them were too strong. RPBE's error is mostly that of NH₃ and two alkanes, which it binds too weakly or not at all. In rev-vdW-DF2, 7 differences between them of over 0.2 eV (0.61 on average) were 25% off, and 100% had the right sign. So rev-vdW-DF2 missed our pass mark (0.2 eV and 25%, with differences under 50% off and 85% right in sign). Trends between faces are barely tested. No measured case had a halogen, a precursor or a large ligand, or was on Mo or a compound."], "members": [{"member": "Cu(111)", "rev-vdW-DF2": 0.3, "r²SCAN+rVV10": 0.07, "optB88-vdW": 0.35, "RPBE": 0.52}, {"member": "NiSi(111)", "rev-vdW-DF2": -0.34, "r²SCAN+rVV10": -0.4, "optB88-vdW": -0.4, "RPBE": -0.34}, {"member": "NiSi₂(111)", "rev-vdW-DF2": -0.32, "r²SCAN+rVV10": -0.39, "optB88-vdW": -0.38, "RPBE": -0.25}], "agreement": {"margin": 0.05, "all methods but RPBE": {"on_each_member's_sign": {"agree": 3, "disagree": 0}, "on_each_pair's_order": {"agree": 2, "disagree": 0, "too_close_to_tell": 1}}, "all methods": {"on_each_member's_sign": {"agree": 3, "disagree": 0}, "on_each_pair's_order": {"agree": 2, "disagree": 0, "too_close_to_tell": 1}}, "r²SCAN+rVV10 against rev-vdW-DF2": {"on_each_member's_sign": {"agree": 3, "disagree": 0}, "on_each_pair's_order": {"agree": 2, "disagree": 0, "too_close_to_tell": 1}, "mean_difference": -0.12, "mean_absolute_difference_as_percent_of_the_mean_size": 37.5, "mean_absolute_difference_in_changes_between_members_as_percent_of_their_mean_size": 26.6}, "optB88-vdW against rev-vdW-DF2": {"on_each_member's_sign": {"agree": 3, "disagree": 0}, "on_each_pair's_order": {"agree": 2, "disagree": 0, "too_close_to_tell": 1}, "mean_difference": -0.0233, "mean_absolute_difference_as_percent_of_the_mean_size": 17.7, "mean_absolute_difference_in_changes_between_members_as_percent_of_their_mean_size": 17.2}, "RPBE against rev-vdW-DF2": {"on_each_member's_sign": {"agree": 3, "disagree": 0}, "on_each_pair's_order": {"agree": 2, "disagree": 0, "too_close_to_tell": 1}, "mean_difference": 0.0967, "mean_absolute_difference_as_percent_of_the_mean_size": 30.2, "mean_absolute_difference_in_changes_between_members_as_percent_of_their_mean_size": 34.4}}}, {"quantity": "the barrier, as the rise from the reactants to the highest of them, the top and the products, in eV", "methods_and_checks": ["Plane-wave PAW DFT. rev-vdW-DF2 made the structures and vibrations, from starts that learned potentials proposed, and r²SCAN+rVV10, optB88-vdW and RPBE are single points on those structures. optB88-vdW is close kin to rev-vdW-DF2, so their agreement shows little, and RPBE has no dispersion, so it binds large fragments too weakly. A star marks what is adsorbed. Each fragment is alone in its cell on a clean face, where a film that grows is crowded and rough. Energies are electronic, with no zero-point energy unless they say so. Against 15 barriers of small molecules on Ru, Rh, Ir and NiAl, derived from measurements (three are those of functionals that match molecular beams, one of them RPBE), the mean absolute error was 0.41 eV (46% of the mean size) in rev-vdW-DF2, 0.50 (55%) in r²SCAN+rVV10, 0.35 (39%) in optB88-vdW and 0.16 (18%) in RPBE. On average rev-vdW-DF2 put the 7 from the gas 0.56 eV (77%) too low, the 5 splittings on the surface 0.29 eV (31%) too low and the 3 recombinations 0.28 eV (22%) too high. In rev-vdW-DF2, 29 differences between them of over 0.2 eV (0.87 on average) were 58% off, and 86% had the right sign. So rev-vdW-DF2 missed our pass mark (0.2 eV and 25%, with differences under 50% off and 85% right in sign). RPBE met it. Trends between faces are barely tested. No measured case had a halogen, a precursor or a large ligand, or was on Mo or a silicide."], "members": [{"member": "Cu(111)", "rev-vdW-DF2": 1.25, "r²SCAN+rVV10": 1.22, "optB88-vdW": 1.29, "RPBE": 1.36}, {"member": "NiSi(111)", "rev-vdW-DF2": 1.23, "r²SCAN+rVV10": 1.28, "optB88-vdW": 1.28, "RPBE": 1.29}, {"member": "NiSi₂(111)", "rev-vdW-DF2": 0.62, "r²SCAN+rVV10": 0.61, "optB88-vdW": 0.59, "RPBE": 0.62}], "agreement": {"margin": 0.05, "all methods but RPBE": {"on_each_member's_sign": {"agree": 3, "disagree": 0}, "on_each_pair's_order": {"agree": 2, "disagree": 0, "too_close_to_tell": 1}}, "all methods": {"on_each_member's_sign": {"agree": 3, "disagree": 0}, "on_each_pair's_order": {"agree": 2, "disagree": 1}}, "r²SCAN+rVV10 against rev-vdW-DF2": {"on_each_member's_sign": {"agree": 3, "disagree": 0}, "on_each_pair's_order": {"agree": 2, "disagree": 0, "too_close_to_tell": 1}, "mean_difference": 0.00333, "mean_absolute_difference_as_percent_of_the_mean_size": 2.9, "mean_absolute_difference_in_changes_between_members_as_percent_of_their_mean_size": 12.7}, "optB88-vdW against rev-vdW-DF2": {"on_each_member's_sign": {"agree": 3, "disagree": 0}, "on_each_pair's_order": {"agree": 2, "disagree": 0, "too_close_to_tell": 1}, "mean_difference": 0.02, "mean_absolute_difference_as_percent_of_the_mean_size": 3.9, "mean_absolute_difference_in_changes_between_members_as_percent_of_their_mean_size": 12.7}, "RPBE against rev-vdW-DF2": {"on_each_member's_sign": {"agree": 3, "disagree": 0}, "on_each_pair's_order": {"agree": 2, "disagree": 0, "too_close_to_tell": 1}, "mean_difference": 0.0567, "mean_absolute_difference_as_percent_of_the_mean_size": 5.5, "mean_absolute_difference_in_changes_between_members_as_percent_of_their_mean_size": 17.5}}}]}